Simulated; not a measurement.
{"formula": "Sc4RhCu2Al", "space_group": "R-3m", "property": "relaxed structure and formation energy", "method": {"name": "r²SCAN", "program": "dft", "known_error": "On alloys and other crystals with few anions or none in our tests, it missed measured formation enthalpies by 0.05 eV per atom and volumes by 1.5% on average. Its competing phases and elements may have used any of our builds. Put on one zero, their energies agreed within 0.13 meV per atom in nine of ten, but about one magnetic run in fifty ended in another state."}, "notes": ["A learned potential took the relaxation's first steps, and DFT finished it. No distortion of lower symmetry was looked for, except any that an order of spins or orbitals brings, so the crystal may be unstable against one.", "The hull is built from a list of measured and predicted phases of these elements, in the same method. Most of those were relaxed by a learned potential and then loosely by DFT, which in a few left the potential's cell as it was.", "In our tests the cohesive energies of 22 transition metals missed by 0.4 eV per atom on average, and a compound carries its elements' errors in proportion.", "The states at the Fermi level are averaged over about 0.1 eV.", "A label such as Sc1 counts that element's sites, in the structure's order.", "The formation energy is relative to hcp Sc (ferromagnetic in r²SCAN, unlike the real metal; the moments lower that metal by about 40 meV per Sc atom), fcc Rh, fcc Cu and fcc Al.", "Our list of phases has no other structure of this formula, so none was compared."], "structure": {"cell": {"a": 4.622, "c": 22.749}, "sites": [["Sc", "6c", 0, 0, 0.1186], ["Sc", "6c", 0, 0, 0.3706], ["Rh", "3a", 0, 0, 0], ["Cu", "6c", 0, 0, 0.2412], ["Al", "3b", 0, 0, 0.5]], "relaxed_in": "r²SCAN", "before_relaxation": {"source": "a calculated one from the Alexandria database", "space_group": "R-3m", "cell": {"a": 4.651, "c": 22.849}, "sites": [["Sc", "6c", 0, 0, 0.1192], ["Sc", "6c", 0, 0, 0.371], ["Rh", "3a", 0, 0, 0], ["Cu", "6c", 0, 0, 0.2415], ["Al", "3b", 0, 0, 0.5]]}}, "values": {"formation_energy_eV_per_atom": -0.525, "energy_above_hull_meV_per_atom": 8, "cohesive_energy_eV_per_atom": 4.64, "band_gap_eV": 0.0, "states_at_fermi_level_per_eV_per_atom": 0.61, "unenhanced_sommerfeld_coefficient_mJ_per_K2_per_mol_of_atoms": 1.43, "density_g_per_cm3": 5.17, "volume_Å3_per_atom": 17.53, "magnetic_order": "none", "dimensions_of_bonding": 3, "is_polar": false, "nearest_neighbours_Å": {"Sc–Rh": 2.7, "Sc–Cu": 2.74, "Sc–Al": 2.88}, "neighbours": {"Sc1": "1 Rh at 2.70 Å, 4 Cu (3 at 2.74 and 1 at 2.79 Å), 3 Al at 2.88 Å and 6 Sc (3 at 3.25 and 3 at 3.45 Å)", "Sc2": "3 Rh at 2.80 Å, 1 Al at 2.94 Å, 4 Cu (1 at 2.94 and 3 at 2.95 Å) and 6 Sc (3 at 3.16 and 3 at 3.25 Å)", "Rh": "8 Sc (2 at 2.70 and 6 at 2.80 Å) [cube]", "Cu": "8 Sc at 2.74 to 2.95 Å and 3 Al at 3.16 Å", "Al": "8 Sc (6 at 2.88 and 2 at 2.94 Å) and 6 Cu at 3.16 Å"}, "shortest_distances_of_other_pairs_Å": {"Rh–Cu": 3.39}, "lowest_mixture_of_other_formulas": [{"formula": "Sc2RhCu", "space_group": "Pmma", "share_of_atoms": 0.333, "formation_energy_eV_per_atom": -0.671, "structure_is_from": "Alexandria"}, {"formula": "ScCuAl", "space_group": "P-62m", "share_of_atoms": 0.25, "formation_energy_eV_per_atom": -0.493, "structure_is_by_analogy": true}, {"formula": "Sc4RhAl", "space_group": "F-43m", "share_of_atoms": 0.25, "formation_energy_eV_per_atom": -0.567, "structure_is_from": "Alexandria"}, {"formula": "ScCu", "space_group": "Pm-3m", "share_of_atoms": 0.167, "formation_energy_eV_per_atom": -0.27, "structure_is_from": "the Materials Project"}], "energy_above_that_mixture_meV_per_atom": 8}, "notes_on_the_results": {"notes": ["No lower state came from starting with parallel spins."]}, "run_times": {"relaxation_and_ground_state": ["The learned potential PET-MAD, first guess at the structure, which DFT may not use (8 atoms): 13 s on 4 vCPUs (AMD EPYC).", "r²SCAN single point, 5 runs (8 atoms): from 6 s (256 k-points, light settings) to 14 s (784 k-points) on 4 vCPUs (AMD EPYC), summing to 53 s.", "r²SCAN relaxation (8 atoms, 256 k-points, 5 steps): 19 s on 4 vCPUs (AMD EPYC).", "r²SCAN single point with band energies (8 atoms, 392 k-points, bands at 154 k-points): 20 s on 4 vCPUs (AMD EPYC).", "Together these used 7.0 vCPU-minutes."]}}